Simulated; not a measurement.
{"formula": "La3SnTe2", "space_group": "C2/c", "property": "Bader charges", "method": {"name": "r²SCAN+rVV10, with Bader's analysis of the density", "program": "our DFT code", "known_error": "In our tests on over 100 crystals, our DFT code's and VASP's mean charges of an element differed by 0.01 e in the median, and by about 0.3 e at most, in perchlorates, where our DFT code's match a calculation with all the electrons."}, "notes": ["A Bader charge is not an oxidation state: in a salt it's usually smaller, and in an alloy it also counts how the atoms share the space.", "Our own script averages the atoms' charges, and gives any maximum of the density on a bond between two like atoms of a non-metal or metalloid to those atoms.", "Electrons between the atoms, as in an electride, count as an atom's unless the density has a maximum there.", "The values leave out spin–orbit coupling."], "values": {"mean_charges_e": {"La": 1.53, "Sn": -1.8, "Te": -1.39}, "mean_basin_volumes_Å3": {"La": 25.0, "Sn": 45.1, "Te": 43.4}}, "structure": {"cell": {"a": 7.981, "b": 13.811, "c": 7.972, "beta": 109.62}, "sites": [["La", "4c", 0.25, 0.25, 0], ["La", "8f", 0.2405, 0.0802, 0.4989], ["Sn", "4e", 0, 0.914, 0.25], ["Te", "4e", 0, 0.2525, 0.25], ["Te", "4e", 0, 0.5828, 0.25]], "relaxed_in": "r²SCAN+rVV10", "starting_structure": "a calculated one from the Alexandria database"}, "ground_state": {"method": "r²SCAN+rVV10", "program": "our DFT code", "energy_above_hull_meV_per_atom": 0, "magnetic_order": "none"}, "run_times": {"this_property": ["Our DFT code, r²SCAN+rVV10 single point with Bader charges (12 atoms, 240 k-points): 29 s on 16 vCPUs (AMD EPYC)."]}}